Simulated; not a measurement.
{"formula": "In2Te5", "space_group": "C2/m", "property": "Seebeck coefficient against doping and temperature", "of": {"carriers": "electrons"}, "method": {"name": "Boltzmann equation at a constant relaxation time, on r²SCAN's bands with spin–orbit coupling and without rVV10", "program": "The DFT code and BoltzTraP2 26.3.1", "known_error": "In our tests on 18 doped crystals with gaps under 1 eV in r²SCAN, it missed 76 measured coefficients by 24 μV/K in the median, and nine in ten by under 100. Our checks add no k-points between the lines that a note describes, so a value can occasionally be off by several times what they show, above all where many bands cross near an edge, as in a supercell."}, "notes": ["Each mass is that of one parabolic band with as many electrons and the same conductivity or Seebeck coefficient. Those are of the electrons alone, and count the undoped crystal's own among them.", "The values without an axis are for grains of all orientations side by side. In so low a symmetry the axes are the conductivity's principal ones, which are found anew at each doping and temperature.", "While one sign of carrier conducts, the coefficient depends on how the relaxation time changes with energy, and not on its length. The second set of values has scattering in proportion to the density of states, which in doped crystals missed measurements by more, nearly always falling short, and sometimes had the wrong sign.", "Doping only moves the Fermi level in the static crystal's bands, which is crude at 10²¹ per cm³. Phonon drag and polarons are left out, and whether the crystal can be so doped or so heated isn't calculated.", "The remaining notes are on the crystal's structure and ground state.", "Without spin–orbit coupling, a narrow gap in r²SCAN+rVV10 of a compound of Sb, Te, Hg or Tl can be too wide as well as too narrow."], "caution": "Some of these results are doubtful; see the notes after them.", "values": {"net_doping_per_cm3": [1e+18, 1e+19, 1e+20, 1e+21], "seebeck_coefficient_microvolt_per_K": {"300 K": [-388, -206, -91, -27], "600 K": [-515, -323, -159, -56], "900 K": [-398, -390, -213, -84]}, "seebeck_coefficient_with_scattering_by_density_of_states_microvolt_per_K": {"300 K": [-319, -137, -40, -1], "600 K": [-423, -231, -84, 2], "900 K": [-434, -295, -124, -6]}, "seebeck_coefficient_by_axis_microvolt_per_K": {"best conducting": {"300 K": [-385, -200, -70, -30], "600 K": [-492, -298, -131, -59], "900 K": [-453, -362, -185, -86]}, "second": {"300 K": [-393, -216, -115, -28], "600 K": [-546, -355, -187, -61], "900 K": [-364, -420, -240, -91]}, "third": {"300 K": [-392, -210, -108, -17], "600 K": [-530, -339, -173, -40], "900 K": [-344, -401, -222, -68]}}, "conductivity_over_relaxation_time_1e18_per_ohm_m_s": {"300 K": [0.074, 0.71, 6.4, 47], "600 K": [0.066, 0.65, 6.1, 44], "900 K": [0.093, 0.6, 5.6, 40]}, "conductivity_over_relaxation_time_by_axis_1e18_per_ohm_m_s": {"best conducting": {"300 K": [0.13, 1.3, 9.6, 72], "600 K": [0.1, 1.0, 8.3, 66], "900 K": [0.12, 0.82, 7.1, 59]}, "second": {"300 K": [0.058, 0.56, 6.3, 43], "600 K": [0.061, 0.61, 6.6, 42], "900 K": [0.11, 0.65, 6.6, 41]}, "third": {"300 K": [0.034, 0.33, 3.3, 26], "600 K": [0.033, 0.33, 3.4, 24], "900 K": [0.053, 0.33, 3.2, 22]}}, "undoped_seebeck_coefficient_microvolt_per_K": {"600 K": -164, "900 K": -161}, "undoped_seebeck_coefficient_with_scattering_by_density_of_states_microvolt_per_K": {"600 K": -590, "900 K": -415}, "undoped_seebeck_coefficient_by_axis_microvolt_per_K": {"best conducting": {"600 K": -456, "900 K": -61}, "second": {"600 K": 75, "900 K": -301}, "third": {"600 K": -42, "900 K": -100}}, "undoped_conductivity_over_relaxation_time_1e18_per_ohm_m_s": {"600 K": 0.0023, "900 K": 0.064}, "undoped_conductivity_over_relaxation_time_by_axis_1e18_per_ohm_m_s": {"best conducting": {"600 K": 0.0028, "900 K": 0.08}, "second": {"600 K": 0.0028, "900 K": 0.073}, "third": {"600 K": 0.0014, "900 K": 0.04}}, "undoped_carriers_of_each_sign_per_cm3": {"600 K": 2.2e+16, "900 K": 7.1e+17}, "fermi_level_above_the_conduction_band_bottom_eV": {"300 K": [-0.05, 0.02, 0.14, 0.43], "600 K": [-0.16, -0.04, 0.12, 0.42], "900 K": [-0.29, -0.13, 0.07, 0.39]}, "conductivity_mass_in_electron_masses": {"300 K": [0.38, 0.39, 0.44, 0.6], "600 K": [0.43, 0.43, 0.46, 0.64], "900 K": [0.47, 0.48, 0.5, 0.7]}, "seebeck_mass_in_electron_masses": {"300 K": [0.44, 0.47, 0.7, 0.91], "600 K": [0.59, 0.61, 0.72, 0.95], "900 K": [0.71, 0.71, 0.77, 0.98]}, "highest_power_factor_over_relaxation_time_1e10_W_per_m_K2_s": {"300 K": 5.4, "600 K": 17, "900 K": 32}, "doping_at_that_power_factor_per_cm3": {"300 K": 1e+20, "600 K": 4e+20, "900 K": 4e+20}, "seebeck_coefficient_at_that_power_factor_microvolt_per_K": {"300 K": -87, "600 K": -88, "900 K": -122}, "with_a_coefficient_of_at_least_100_microvolt_per_K": {"highest_power_factor_over_relaxation_time_1e10_W_per_m_K2_s": {"300 K": 5.2, "600 K": 17}, "doping_at_that_power_factor_per_cm3": {"300 K": 8e+19, "600 K": 3e+20}, "seebeck_coefficient_at_that_power_factor_microvolt_per_K": {"300 K": -101, "600 K": -100}}, "gap_of_these_bands_eV": 0.82}, "structure": {"cell": {"a": 13.619, "b": 4.325, "c": 9.984, "beta": 124.38}, "sites": [["In", "4i", 0.3837, 0, 0.6017], ["Te", "2a", 0, 0, 0], ["Te", "4i", 0.1795, 0, 0.6185], ["Te", "4i", 0.3996, 0, 0.1051]], "relaxed_in": "r²SCAN+rVV10", "starting_structure": "a calculated one from the Alexandria database"}, "ground_state": {"method": "r²SCAN+rVV10", "program": "dft", "energy_above_hull_meV_per_atom": 0, "magnetic_order": "none"}, "notes_on_the_results": {"notes": ["The undoped crystal's own electrons and holes change the coefficient by 10 μV/K or more up to 10¹⁸ per cm³ at 900 K, and the second set's often at heavier doping and lower temperature too. Those values hang on the gap, and on giving electrons and holes the same relaxation time. r²SCAN usually makes a gap too narrow.", "The bands have a gap of 0.82 eV, against a gap of 0.83 eV without spin–orbit coupling.", "Within 0.3 eV of their bottom, the conduction bands have minima at the zone-boundary point k = (1, 0, −0.5) (one valley), at a point near k = (0.5, 0, −0.31) (2 valleys, 0.11 eV higher) and at a point near k = (0.77, 0, −0.4) (2 valleys, 0.27 eV higher). Here k is in the reciprocal axes of the conventional cell. Valleys with a barrier of under 15 meV between them count as one. Where two bands cross, the interpolation can make the crossing look like a valley.", "The sums count the calculated bands' states within 1.2 eV of the band edges, with BoltzTraP2's limit on the Fermi function's argument (fd._FD_XMAX) set to 60. For the second set, our script finds the mean squared velocity at each energy in bins of 0.005 meV, on up to eight randomly shifted k-meshes.", "BoltzTraP2 interpolated the bands from 1,556 k-points that symmetry leaves distinct, and misses further points near the edges by about 1 meV. The crystal's lattice planes lie up to 8.2 Å apart, so each k-point near a band edge was put on a line of 12 across the zone, at right angles to those planes. As a check, the sums were repeated with lines of half as many, and with a Fourier series that is smoother from one line to the next, each time with other random shifts. That changes the given tables of Seebeck coefficients and conductivities by 2% or less, with a coefficient's size taken as at least 86 μV/K and at most 500.", "The undoped values hang on the gap, and the coefficient above all on the assumption that electrons and holes have the same relaxation time. At 600 K they hold only for a perfect crystal, since a real one's defects can outnumber so few carriers. At 300 K so few carriers cross the gap that they aren't given.", "The highest power factor is sought among the dopings of 10¹⁷ to 10²¹ per cm³ that give the coefficient the carriers' own sign, and leave the Fermi level within 0.5 eV of the gap. At 300 and 600 K its coefficient is under 100 μV/K in size, so the carriers' own conduction of heat would leave a poor thermoelectric."]}, "run_times": {"this_property": ["r²SCAN single point, 2 runs (7 atoms): 9 s (48 k-points) and 16 s (180 k-points) on 4 vCPUs (AMD EPYC).", "r²SCAN single point with band energies (7 atoms, 108 k-points, bands at 180 k-points): 10 s on 16 vCPUs (AMD EPYC).", "r²SCAN single point with band energies, 2 runs (7 atoms, 108 k-points): 16 s (bands at 56 k-points) and 19 s (bands at 75 k-points) on 4 vCPUs (AMD EPYC).", "r²SCAN+SOC single point with band energies, 3 runs (7 atoms, 81 k-points): from 17 s (bands at 55 k-points) to 1.9 min (bands at 265 k-points) on 16 vCPUs (Intel Xeon), summing to 3.5 min.", "r²SCAN+SOC single point with band energies, 5 runs (7 atoms, 81 k-points): from 79 s (bands at 212 k-points) to 84 s (bands at 211 k-points) on 16 vCPUs (Intel Xeon), summing to 6.8 min.", "BoltzTraP2, band interpolation and Boltzmann transport, 3 runs (7 atoms, 7 bands): from 17 s to 23 s (both of those: 1,556 irreducible k-points) on 4 vCPUs (AMD EPYC), summing to 62 s.", "BoltzTraP2, band interpolation and search for valleys (7 atoms, 7 bands, 504 irreducible k-points): 6 s on 4 vCPUs (AMD EPYC).", "Together these used 2.9 vCPU-hours."]}}